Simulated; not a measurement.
{"formula": "Zn4Ga4Sn", "space_group": "C2/m", "property": "Mössbauer parameters", "of": {"nucleus": "119Sn"}, "method": {"name": "r²SCAN", "program": "dft", "known_error": "In our tests its isomer shifts missed 27 measured ones by 0.12 mm/s on average, and its splittings were typically a quarter off, and too large for tin(II)."}, "notes": ["The parameters are for atoms at rest. Velocities are for the γ ray of 23.87 keV. The splitting has the sign of eQVzz, for the excited level's tabulated quadrupole moment Q of −132 mb (Stone, IAEA, INDC(NDS)-0833, 2021).", "The isomer shift is against CaSnO₃ or SnO₂, from the density at the nucleus by a straight line that is fitted to the measured shifts of 27 sites. How well it ranks similar crystals hasn't been tested.", "Spin–orbit coupling is left out, which can move the gradients at and beside Sn. In our tests it moved some heavy elements' by next to nothing, and Bi's in Bi₂Se₃ by over half.", "The remaining notes are on the crystal's structure and ground state.", "r²SCAN puts grey tin, the reference for Sn, about 0.1 eV per atom too far below white tin, the metal (against the real difference in Mehl et al., arXiv:2010.07168). So a metal's formation energy can be about 0.1 eV too high for each Sn atom, as our fit to measured intermetallics also finds, with a wide scatter. That changes its energy above the hull only where elemental Sn is a competing phase."], "caution": "The crystal's structure or ground state is in some doubt; see the notes after the results.", "values": {"sites": {"Sn": {"isomer_shift_mm_per_s": 2.49, "quadrupole_splitting_mm_per_s": 1.11, "Vzz_1e21_V_per_m2": -13.3, "asymmetry": 0.26, "Vzz_axis": "along a"}}}, "structure": {"cell": {"a": 8.013, "b": 9.81, "c": 4.207, "beta": 105.58}, "sites": [["Zn", "4g", 0, 0.3693, 0], ["Zn", "4i", 0.3346, 0, 0.4287], ["Ga", "8j", 0.1664, 0.1991, 0.6954], ["Sn", "2a", 0, 0, 0]], "relaxed_in": "r²SCAN", "starting_structure": "a calculated one from the Alexandria database"}, "ground_state": {"method": "r²SCAN", "program": "dft", "energy_above_hull_meV_per_atom": 100, "magnetic_order": "none"}, "notes_on_the_results": {"notes": ["By Löwdin's projections, Sn's valence shell holds 1.50 s and 2.52 p electrons, of which the p orbital along the axis of Vzz holds 1.01 electrons, and the two across it 0.76 each on average. These counts move charge from anions to cations, so they compare only between sites with like neighbours, and to about 0.03 electron. In our tests such counts followed large changes of a gradient, but not always those of about 10%. In a few test crystals an s electron was worth about +3.6 mm/s of shift, and a p electron −0.4.", "The remaining notes are on the crystal's structure and ground state.", "The crystal's relaxation moved far from the starting structure."]}, "run_times": {"this_property": ["r²SCAN single point with electric field gradients, 2 runs (9 atoms): 23 s (1,215 k-points) and 55 s (2,880 k-points) on 16 vCPUs (AMD EPYC).", "r²SCAN single point (9 atoms, 540 k-points): 15 s on 16 vCPUs (AMD EPYC).", "Together these used 25 vCPU-minutes."]}}